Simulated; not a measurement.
{"formula": "Pd2Cu3", "space_group": "P4/mmm", "property": "Bader charges", "method": {"name": "r²SCAN, with Bader's analysis of the density", "program": "our DFT code", "known_error": "In our tests on over 100 crystals, our DFT code's and VASP's mean charges of an element differed by 0.01 e in the median, and by about 0.3 e at most, in perchlorates, where our DFT code's match a calculation with all the electrons."}, "notes": ["Sites are numbered by element in the order of the structure's list, and are given only where an element's atoms differ by 0.05 e or more.", "A Bader charge is not an oxidation state: in a salt it's usually smaller, and in an alloy it also counts how the atoms share the space.", "Our own script averages the atoms' charges, and gives any maximum of the density on a bond between two like atoms of a non-metal or metalloid to those atoms.", "Electrons between the atoms, as in an electride, count as an atom's unless the density has a maximum there."], "structure": {"cell": {"a": 2.973, "c": 14.56}, "sites": [["Pd", "2g", 0, 0, 0.1912], ["Pd", "2g", 0, 0, 0.3971], ["Cu", "1a", 0, 0, 0], ["Cu", "1d", 0.5, 0.5, 0.5], ["Cu", "2h", 0.5, 0.5, 0.0891], ["Cu", "2h", 0.5, 0.5, 0.2949]], "relaxed_in": "r²SCAN", "starting_structure": "a calculated one from the Materials Project"}, "values": {"mean_charges_e": {"Pd": -0.28, "Cu": 0.18}, "charges_of_unlike_sites_e": {"Cu1": 0.08, "Cu2": 0.25, "Cu3": 0.13, "Cu4": 0.25}, "mean_basin_volumes_Å3": {"Pd": 15.6, "Cu": 11.1}}, "ground_state": {"method": "r²SCAN", "program": "our DFT code", "energy_above_hull_meV_per_atom": 8, "magnetic_order": "none"}, "run_times": {"this_property": ["Our DFT code, r²SCAN single point with Bader charges (10 atoms, 676 k-points): 71 s on 4 vCPUs (Intel Xeon)."]}}